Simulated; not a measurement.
{"material": "amorphous Ni₈₀Ta₉P₆Al₅", "nominal_atomic_percent": {"Al": 5.0, "Ni": 80.0, "P": 6.0, "Ta": 9.0}, "how_its_cells_were_made": "The learned potential PET-MAD-S 1.6 cooled 6 melts of about 100 atoms (starting temperature 2000 to 2300 K) at 22 to 69 K/ps, with its pressure corrected to DFT's, to 45% of their starting temperature, and then to 300 K in a few ps. VASP, in r²SCAN at one k-point, with collinear spin from a ferromagnetic start, then relaxed each glass's atoms and volume at 0 K. So fast a quench leaves more disorder than a real glass has, and the composition may really crystallise or unmix.", "cell": "Number 3 of 6. One cell's values scatter about the glass's.", "atoms_in_the_cell": {"Al": 5, "Ni": 80, "P": 6, "Ta": 9}, "structure": {"method": "A learned potential's quench, relaxed in r²SCAN by VASP.", "cubic_cell_side_angstrom": 10.44, "positions_angstrom": {"Al": [[2.09, 5.93, 3.92], [6.22, 4.23, 4.63], [7.53, 8.46, 3.1], [2.01, 6.61, 9.92], [0.31, 1.97, 10.05]], "Ni": [[1.86, 8.14, 2.94], [4.17, 4.9, 3.6], [2.61, 1.93, 6.29], [0.39, 9.35, 4.67], [1.13, 8.67, 0.65], [7.03, 6.31, 6.1], [2.14, 1.24, 8.57], [9.03, 2.51, 3.31], [9.29, 3.11, 1.11], [1.87, 0.4, 0.42], [0.74, 6.45, 1.63], [10.41, 3.43, 6.92], [7.03, 1.98, 4.53], [4.27, 3.09, 1.99], [9.57, 5.72, 6.39], [5.58, 0.18, 5.25], [1.44, 3.83, 4.88], [4.06, 7.62, 3.66], [2.22, 7.82, 5.43], [2.67, 2.55, 0.16], [9.82, 0.17, 0.98], [5.53, 6.91, 7.9], [1.04, 1.3, 4.59], [3.32, 6.45, 1.72], [9.3, 5.39, 0.37], [8.8, 6.7, 2.26], [10.44, 6.92, 4.08], [4.48, 6.87, 10.05], [0.3, 10.15, 9.1], [3.44, 4.68, 0.1], [9.23, 1.53, 8.1], [9.33, 3.64, 9.12], [8.56, 7.89, 5.28], [3.11, 7.5, 7.78], [9.91, 8.73, 2.46], [0.9, 4.32, 0.18], [5.42, 2.56, 10.39], [8.9, 7.64, 7.77], [9.64, 9.83, 6.8], [9.25, 1.68, 5.58], [1.36, 10.35, 2.6], [5.71, 4.6, 7.14], [7.18, 6.32, 0.49], [6.73, 2.65, 2.01], [6.94, 2.85, 8.43], [0.83, 7.98, 8.2], [7.75, 4.66, 2.3], [2.57, 9.26, 9.22], [3.64, 5.33, 8.15], [4.86, 8.95, 8.91], [7.35, 3.97, 0.1], [5.45, 5.05, 1.47], [4.27, 8.83, 6.32], [6.07, 8.23, 4.88], [6.26, 0.38, 9.02], [4.31, 2.3, 4.41], [6.22, 6.32, 3.42], [5.66, 7.73, 1.52], [3.59, 4.06, 6.02], [8.37, 5.52, 4.35], [1.94, 9.88, 6.8], [7.9, 3.75, 6.36], [2.14, 4.29, 2.19], [8.44, 9.83, 8.96], [10.24, 4.66, 2.93], [4.17, 2.91, 8.41], [5.79, 0.33, 1.01], [7.29, 0.99, 6.87], [3.58, 0.84, 2.18], [5.56, 4.84, 9.45], [7.76, 0.47, 2.52], [0.0, 5.72, 8.67], [6.99, 8.0, 9.38], [5.52, 2.44, 6.42], [7.7, 9.18, 0.84], [8.04, 10.15, 4.85], [5.32, 9.55, 3.03], [4.03, 0.65, 9.95], [0.83, 2.16, 2.01], [1.63, 5.72, 6.64]], "P": [[9.76, 0.43, 3.4], [0.6, 1.21, 6.91], [5.61, 1.2, 3.08], [9.64, 3.87, 4.92], [0.12, 7.71, 6.19], [2.46, 2.52, 3.39]], "Ta": [[9.48, 7.79, 10.27], [6.87, 9.03, 7.05], [4.42, 6.31, 5.73], [3.1, 10.03, 4.41], [7.9, 1.45, 10.42], [7.79, 5.52, 8.45], [4.33, 0.54, 7.43], [3.62, 8.96, 1.1], [1.84, 3.82, 8.39]]}}, "density": {"method": "The volume that VASP's r²SCAN gave after the learned potential's quench.", "known_error": "Against 31 measured amorphous metals it was 3% high on average, and its root-mean-square error in a change was 9%.", "g_per_cm3": 9.7}}